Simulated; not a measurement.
{"formula": "AlSb", "space_group": "F-43m", "property": "relaxed structure and ground state", "method": {"name": "r²SCAN", "program": "VASP 6.6.1", "in_general": "The crystal is relaxed with density functional theory in VASP, a plane-wave PAW code, using r²SCAN, a meta-GGA functional, with spin. DFT starts from a learned potential's guess (PET-MAD or PET-OMat) where that lies near the starting structure, and from the starting structure too where the guess goes far. A few collinear magnetic orders are tried wherever a moment survives, and the relaxation keeps the starting symmetry unless such an order lowers it. All this is at 0 K, for perfectly ordered crystals, without zero-point energy, spin–orbit coupling, a Hubbard U or long-range dispersion forces. VASP gives the energies, forces and stresses, and our own optimiser moves the atoms and the cell, with the stress corrected for the finite cutoff."}, "values": {"volume_Å3_per_atom": 29.46, "density_g_per_cm3": 4.19, "formation_energy_eV_per_atom": -0.264, "cohesive_energy_eV_per_atom": 3.33, "band_gap_eV": 1.5, "least_direct_gap_eV": 2.02, "magnetic_order": "none"}, "structure": {"cell": {"a": 6.177}, "sites": [["Al", "4a", 0, 0, 0], ["Sb", "4c", 0.25, 0.25, 0.25]], "relaxed_in": "r²SCAN", "starting_structure": "a measured one from the Crystallography Open Database", "before_relaxation": {"space_group": "F-43m", "cell": {"a": 6.126}, "sites": [["Al", "4a", 0, 0, 0], ["Sb", "4c", 0.25, 0.25, 0.25]]}}, "measured": ["Measured at an unlisted temperature: a = 6.135 Å (Wyckoff, Crystal Structures, volume 1, 1963; COD 9008832). The relaxed volume is 2.1% larger.", "The calculation began from the structure of COD 1010152 (Owen and Preston, Proceedings of the Physical Society of London, 1923, doi:10.1088/1478-7814/36/1/339)."], "notes_on_the_results": {"notes": ["Relaxed AlSb: space group F-43m, 2 atoms in the primitive cell, 29.46 Å³ per atom, 4.19 g/cm³", "Neighbours: Al has 4 Sb at 2.67 Å [tetrahedron]. Sb has 4 Al at 2.67 Å [tetrahedron].", "Formation energy: −0.264 eV per atom, from fcc Al (space group Fm-3m) and rhombohedral Sb (space group R-3m).", "Cohesive energy: 3.33 eV per atom, from free atoms. The elements' own are Al 3.60, Sb 2.53.", "Magnetism: no moments survive from a start with parallel spins.", "Band gap (r²SCAN): 1.50 eV, indirect, from Γ to a point near k = (0.86, 0, 0). The least direct gap is 2.02 eV, at Γ. Here k is in the reciprocal axes of the conventional cell."]}, "run_times": {"this_calculation": ["VASP, r²SCAN single point, 2 runs (2 atoms): 28 s (5×5×5 k-mesh, spin-polarised, light settings) and 28 s (7×7×7 k-mesh) on 4 vCPUs (AMD EPYC).", "The learned potential PET-OMat, finite-difference Hessian to precondition DFT's relaxation (2 atoms): 9 s on 4 vCPUs (AMD EPYC).", "VASP, r²SCAN relaxation (2 atoms, 5×5×5 k-mesh, 3 steps): 54 s on 4 vCPUs (AMD EPYC).", "VASP, r²SCAN single point with band energies (2 atoms, 6×6×6 k-mesh, bands at 70 k-points): 56 s on 4 vCPUs (AMD EPYC).", "Together these used 12 vCPU-minutes."]}}